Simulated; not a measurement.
{"formula": "Zr3TiN4", "space_group": "Pm-3m", "property": "core-level shift in X-ray photoemission", "of": {"line": "Zr 3d", "reference": "zirconium, in space group 194"}, "method": {"name": "r²SCAN without spin–orbit coupling, with a core electron lifted to the Fermi level on one atom in a supercell of 32 atoms, and the valence electrons relaxed (ΔSCF). Our own script subtracts the reference crystal's result", "program": "VASP 6.6.1", "known_error": "Our only tests on magnets were ten lines of Fe, Co, Ni, NiO, Co₃Sn₂S₂, CuBi₂O₄ and VN (to which r²SCAN gives moments), of which divalent Cu's lay 1.5 eV below the measured one, and the others from 0.7 below to 0.4 above, while in ionic oxides without moments most lines were about 1 eV too high."}, "notes": ["A positive shift is a higher binding energy than the reference's. The initial-state part is from the level's depth in the ground state, and the screening part is positive where the hole is screened less well than in the reference. Satellites, vibrations and surfaces are left out.", "The level's depth is from the crystal's own cell, and the screening part from two runs of the supercell with the same settings, with the hole and without. There the hole's atom is a species of its own, and the others may have softer PAW files.", "The reference was calculated at its measured structure."], "caution": "The crystal's structure or ground state is in some doubt; see the notes after the results.", "structure": {"cell": {"a": 4.517}, "sites": [["Zr", "3c", 0, 0.5, 0.5], ["Ti", "1a", 0, 0, 0], ["N", "1b", 0.5, 0.5, 0.5], ["N", "3d", 0.5, 0, 0]], "relaxed_in": "r²SCAN", "starting_structure": "an ordered model of a disordered alloy, made by putting other elements into a structure from the Materials Project or the Crystallography Open Database and relaxing it with the learned potential PET-OMat"}, "values": {"binding_energy_from_the_fermi_level_eV": 179.58, "binding_energy_shift_eV": 0.78, "initial_state_part_eV": 0.6, "screening_part_eV": 0.18, "counted_from": "the Fermi level", "reference_counted_from": "the Fermi level"}, "ground_state": {"method": "r²SCAN", "program": "our DFT code", "energy_above_hull_meV_per_atom": 63, "magnetic_order": "antiferromagnetic", "kind_of_order_is_decided_in_this_method": false}, "notes_on_the_results": {"notes": ["The spins were started in the crystal's antiferromagnetic order. The reference, zirconium, is calculated with no moments allowed, so any shift includes what the moments themselves do.", "The remaining notes are on the crystal's structure and ground state.", "The magnetic order is undecided, since the lowest states are too close to rank with confidence. Only some starts reach its moments, and DFT often gives such a metal moments that the real one lacks, so this one's may not be real."]}, "run_times": {"this_property": ["VASP, r²SCAN ground state with its core levels, 2 runs: 45 s (2 atoms, 5,733 k-points) and 10 min (16 atoms, 448 k-points, spin-polarised) on 16 vCPUs (AMD EPYC).", "VASP, r²SCAN ΔSCF core-level binding energy from a ground state and a core-hole run, 2 runs: 9.2 min (36 atoms, 48 k-points) and 10 min (32 atoms, 4×4×4 k-mesh, spin-polarised) on 16 vCPUs.", "Together these used 8.2 vCPU-hours.", "Its runs, timed or not, include those on its reference."]}}